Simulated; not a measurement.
{"formula": "Y6Se5S", "space_group": "C2/m", "property": "plasma frequency and Fermi velocity", "method": {"name": "r²SCAN", "program": "The DFT code and BoltzTraP2 26.3.1", "known_error": "In our tests on 28 metals, its plasma frequencies missed the measured ones by 13% in the median and were mostly too high, most of all in the magnets Fe and FeSn, at 1.7 and 2.6 times the measured."}, "notes": ["BoltzTraP2 interpolated the bands from 595 irreducible k-points. The sums over the Fermi surface are at 300 K, without spin–orbit coupling. The plasma frequency is Drude's, unscreened. All electrons are taken to have one mean free path λ, which isn't calculated. Correlations that make electrons heavier are left out."], "values": {"plasma_frequency_eV": 2.48, "rms_fermi_velocity_1e5_m_per_s": 4.36, "resistivity_times_mean_free_path_1e-16_ohm_m2": 37.7, "lowest_plasma_frequency_eV": 2.17, "highest_plasma_frequency_eV": 2.86, "resistivity_times_mean_free_path_along_best_axis_1e-16_ohm_m2": 29.6, "resistivity_times_mean_free_path_along_worst_axis_1e-16_ohm_m2": 46.0}, "structure": {"cell": {"a": 7.024, "b": 12.164, "c": 7.016, "beta": 109.31}, "sites": [["Y", "4i", 0.2695, 0, 0.7356], ["Y", "8j", 0.2314, 0.3451, 0.7322], ["Se", "2a", 0, 0, 0], ["Se", "4g", 0, 0.3271, 0], ["Se", "4h", 0, 0.1656, 0.5], ["S", "2d", 0, 0.5, 0.5]], "relaxed_in": "r²SCAN", "starting_structure": "a calculated one from the Alexandria database"}, "ground_state": {"method": "r²SCAN", "program": "dft", "energy_above_hull_meV_per_atom": 0, "magnetic_order": "none"}, "notes_on_the_results": {"notes": ["The plasma frequency is 2.86 eV at 7° from a, 2.38 along b and 2.17 at 7° from the normal to the ab plane, with a root mean square of 2.48. On their own k-mesh, these sums have 0.29 states per eV and atom at the Fermi level.", "The resistivity times λ is 29.6 × 10⁻¹⁶ Ω m² at 3° from the normal to the bc plane, 41.5 along b and 46.0 at 3° from c, with a harmonic mean of 37.7."]}, "run_times": {"this_property": ["r²SCAN single point with band energies, 5 runs (12 atoms, 180 k-points): from 12 s (bands at 88 k-points) to 41 s (bands at 595 k-points) on 16 vCPUs (AMD EPYC), summing to 2.3 min.", "BoltzTraP2, band interpolation and Boltzmann transport, 3 runs (12 atoms, 6 bands): from 3 s (88 irreducible k-points) to 5 s (595 irreducible k-points) on 4 vCPUs (AMD EPYC), summing to 11 s.", "Together these used 38 vCPU-minutes."]}}